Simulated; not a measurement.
{"formula": "Cu2NiSe2", "space_group": "Ibam", "property": "plasma frequency and Fermi velocity", "method": {"name": "r²SCAN", "program": "The DFT code and BoltzTraP2 26.3.1", "known_error": "In our tests on 28 metals, its plasma frequencies missed the measured ones by 13% in the median and were mostly too high, most of all in the magnets Fe and FeSn, at 1.7 and 2.6 times the measured."}, "notes": ["BoltzTraP2 interpolated the bands from 810 irreducible k-points. The sums over the Fermi surface are at 300 K, without spin–orbit coupling. The plasma frequency is Drude's, unscreened. All electrons are taken to have one mean free path λ, which isn't calculated. Correlations that make electrons heavier are left out.", "These are the figures of the magnetic order that is given, and can change much with that order.", "The remaining notes are on the crystal's structure and ground state.", "r²SCAN can give a metal moments that are too large, or that the real one lacks, and can choose the wrong order."], "structure": {"cell": {"a": 5.833, "b": 10.22, "c": 5.148}, "sites": [["Cu", "8j", 0.1681, 0.3833, 0], ["Ni", "4a", 0, 0, 0.25], ["Se", "8j", 0.2518, 0.1382, 0]], "relaxed_in": "r²SCAN", "starting_structure": "a calculated one from the Alexandria database"}, "values": {"plasma_frequency_eV": 2.6, "rms_fermi_velocity_1e5_m_per_s": 2.39, "resistivity_times_mean_free_path_1e-16_ohm_m2": 19.4, "lowest_plasma_frequency_eV": 2.37, "highest_plasma_frequency_eV": 2.74, "resistivity_times_mean_free_path_along_best_axis_1e-16_ohm_m2": 18.5, "resistivity_times_mean_free_path_along_worst_axis_1e-16_ohm_m2": 20.9}, "ground_state": {"method": "r²SCAN", "program": "dft", "energy_above_hull_meV_per_atom": 86, "magnetic_order": "antiferromagnetic"}, "notes_on_the_results": {"notes": ["The plasma frequency is 2.74 eV along c, 2.69 along b and 2.37 along a, with a root mean square of 2.60. On their own k-mesh, these sums have 0.70 states per eV and atom at the Fermi level.", "The resistivity times λ is 18.5 × 10⁻¹⁶ Ω m² along c, 18.9 along b and 20.9 along a, with a harmonic mean of 19.4."]}, "run_times": {"this_property": ["r²SCAN single point with band energies, 13 runs (20 atoms, 300 k-points, spin-polarised): from 50 s (bands at 160 k-points) to 2.9 min (bands at 270 k-points) on 16 vCPUs, summing to 24 min.", "BoltzTraP2, band interpolation and Boltzmann transport, 4 runs (20 atoms): from 4 s (22 bands, 56 irreducible k-points) to 10 s (24 bands, 810 irreducible k-points) on 4 vCPUs, summing to 25 s.", "Together these used 6.5 vCPU-hours."]}}